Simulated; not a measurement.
{"formula": "V2NiSi2", "space_group": "C2/m", "property": "Bader charges", "method": {"name": "r²SCAN, with Bader's analysis of the density", "program": "our DFT code", "known_error": "In our tests on over 100 crystals, our DFT code's and VASP's mean charges of an element differed by 0.01 e in the median, and by about 0.3 e at most, in perchlorates, where our DFT code's match a calculation with all the electrons."}, "notes": ["Sites are numbered by element in the order of the structure's list, and are given only where an element's atoms differ by 0.05 e or more.", "A Bader charge is not an oxidation state: in a salt it's usually smaller, and in an alloy it also counts how the atoms share the space.", "Our own script averages the atoms' charges, and gives any maximum of the density on a bond between two like atoms of a non-metal or metalloid to those atoms.", "Electrons between the atoms, as in an electride, count as an atom's unless the density has a maximum there."], "caution": "The crystal's structure or ground state is in some doubt; see the notes after the results.", "values": {"mean_charges_e": {"V": 1.01, "Ni": -1.05, "Si": -0.49}, "charges_of_unlike_sites_e": {"Si1": -0.12, "Si2": -0.86}, "mean_basin_volumes_Å3": {"V": 10.7, "Ni": 13.3, "Si": 14.5}}, "structure": {"cell": {"a": 9.338, "b": 3.555, "c": 8.701, "beta": 117.98}, "sites": [["V", "4i", 0.0168, 0, 0.1787], ["V", "4i", 0.1903, 0, 0.5989], ["Ni", "4i", 0.2888, 0, 0.1445], ["Si", "4i", 0.3597, 0, 0.9305], ["Si", "4i", 0.4728, 0, 0.6183]], "relaxed_in": "r²SCAN", "starting_structure": "a calculated one from the Alexandria database"}, "ground_state": {"method": "r²SCAN", "program": "our DFT code", "energy_above_hull_meV_per_atom": 86, "magnetic_order": "antiferromagnetic"}, "notes_on_the_results": {"notes": ["The remaining notes are on the crystal's structure and ground state.", "Only some starts reach its moments, and DFT often gives such a metal moments that the real one lacks, so this one's may not be real."]}, "run_times": {"this_property": ["Our DFT code, r²SCAN single point with Bader charges (20 atoms, 450 k-points, spin-polarised): 81 s on 16 vCPUs (AMD EPYC)."]}}